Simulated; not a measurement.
{"formula": "Zn4SeS3", "space_group": "P-43m", "property": "surface energy and band edges", "of": {"face": "(1 1 0)", "terminations": ["Zn2S2, with Zn2SeS at 1.93 Å beneath it as cut", "Zn2SeS, with Zn2S2 at 1.93 Å beneath it as cut"]}, "method": {"name": "r²SCAN on a slab, with HSE06 for the band edges that are marked so", "program": "dft", "known_error": "In our tests on ten faces, ionisation energies were on average 0.4 eV off in HSE06 and 0.8 in r²SCAN, and up to 1.1 and 1.7 too low (MgO), and seven faces' affinities 0.3 and 0.4 eV off on average, and up to 0.9 and 1.2; the surface energy is untested."}, "notes": ["The cut breaks 7.1 Zn–S (2.34 Å) and 2.4 Zn–Se (2.42 Å) bonds per nm², for the two new faces together.", "The slab's two sides differ, so its energy and stress are their means, and any pair of numbers is in the order of the terminations.", "The slab is bare and stoichiometric. A learned potential (PET-OMat) chose its cut and starting positions, from which r²SCAN relaxed it, with its middle held. A reconstruction may have been missed.", "The remaining notes are on the crystal's structure and ground state.", "The gap in r²SCAN is typically 20 to 30% too narrow, by our tests."], "values": {"mean_surface_energy_J_per_m2": 0.5, "ionisation_energy_eV": [6.17, 6.25], "electron_affinity_eV": [3.77, 3.86], "ionisation_energy_hse06_eV": [6.57, 6.67], "electron_affinity_hse06_eV": [3.54, 3.64], "mean_tensile_surface_stress_averaged_over_directions_N_per_m": 0.2, "outer_atoms_move_out_from_slab_middle_A": [{"Zn": -0.42, "S": 0.1}, {"Se": 0.24, "S": 0.09, "Zn": -0.48}]}, "structure": {"cell": {"a": 5.459}, "sites": [["Zn", "4e", 0.2563, 0.2563, 0.2563], ["Se", "1a", 0, 0, 0], ["S", "3c", 0, 0.5, 0.5]], "relaxed_in": "r²SCAN", "starting_structure": "an ordered model of a disordered alloy, made by putting other elements into a structure from the Materials Project or the Crystallography Open Database and relaxing it with the learned potential PET-OMat", "slab": {"atoms": 40, "thickness_A": 19.3, "surface_cell": {"a": 5.46, "b": 7.72, "gamma": 90.0}}}, "ground_state": {"method": "r²SCAN", "program": "dft", "energy_above_hull_meV_per_atom": 8, "magnetic_order": "none"}, "run_times": {"this_property": ["The learned potential PET-OMat, first guess at the structure, which DFT may not use (8 atoms): 9 s on 4 vCPUs (AMD EPYC).", "The learned potential PET-OMat, screening and relaxations of candidate slabs, 4 runs (at most 128 atoms): from 38 s (1 face) to 2.2 min (9 faces) on 16 vCPUs, summing to 4.7 min.", "r²SCAN single point, 11 runs: from 11 s (32 atoms, 16 k-points, cell with vacuum) to 6.7 min (104 atoms, 28 k-points, cell with vacuum) on 16 vCPUs (AMD EPYC), summing to 23 min.", "r²SCAN single point, 9 runs: from 7 s (8 atoms, 80 k-points) to 87 s (8 atoms, 1,260 k-points) on 4 vCPUs (AMD EPYC), summing to 4.2 min.", "r²SCAN relaxation in a fixed cell, 4 runs (9 k-points, cell with vacuum, 4 steps): from 11 s (32 atoms) to 22 s (40 atoms) on 16 vCPUs (AMD EPYC), summing to 65 s.", "r²SCAN single point with band energies, 2 runs (cell with vacuum): 35 s (32 atoms, 16 k-points, bands at 24 k-points) and 37 s (40 atoms, 12 k-points, bands at 22 k-points) on 16 vCPUs (AMD EPYC).", "r²SCAN single point with band energies (8 atoms, 54 k-points, bands at 1 k-point): 7 s on 4 vCPUs (AMD EPYC).", "HSE06 single point with band energies (8 atoms, 54 k-points, bands at 1 k-point): 13 s on 16 vCPUs (AMD EPYC).", "HSE06 single point, 2 runs (24 atoms, cell with vacuum): 3.0 min (6 k-points) and 3.5 min (9 k-points) on 16 vCPUs (AMD EPYC).", "Together these used 10 vCPU-hours.", "These runs were for 5 cuts of its faces together."]}}